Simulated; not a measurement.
{"formula": "Na10SrSn12", "space_group": "I-43m", "property": "Bader charges", "method": {"name": "r²SCAN, with Bader's analysis of the density", "program": "our DFT code", "known_error": "In our tests on over 100 crystals, our DFT code's and VASP's mean charges of an element differed by 0.01 e in the median, and by about 0.3 e at most, in perchlorates, where our DFT code's match a calculation with all the electrons."}, "notes": ["A Bader charge is not an oxidation state: in a salt it's usually smaller, and in an alloy it also counts how the atoms share the space.", "Our own script averages the atoms' charges, and gives any maximum of the density on a bond between two like atoms of a non-metal or metalloid to those atoms.", "The values leave out spin–orbit coupling."], "structure": {"cell": {"a": 11.261}, "sites": [["Na", "8c", 0.1941, 0.1941, 0.1941], ["Na", "12d", 0.25, 0.5, 0], ["Sr", "2a", 0, 0, 0], ["Sn", "24g", 0.0917, 0.0917, 0.7202]], "relaxed_in": "r²SCAN", "starting_structure": "a measured one from the Crystallography Open Database"}, "values": {"mean_charges_e": {"Na": 0.81, "Sr": 1.28, "Sn": -0.78}, "mean_basin_volumes_Å3": {"Na": 11.8, "Sr": 19.6, "Sn": 48.0}}, "ground_state": {"method": "r²SCAN", "program": "our DFT code", "energy_above_hull_meV_per_atom": 0, "magnetic_order": "none"}, "notes_on_the_results": {"notes": ["The remaining notes are on the crystal's structure and ground state.", "At its size, the gap in r²SCAN is typically 20 to 40% too narrow, by our tests, and can be under half the real one."]}, "run_times": {"this_property": ["Our DFT code, r²SCAN single point with Bader charges (23 atoms, 4×4×4 k-mesh): 39 s on 4 vCPUs (AMD EPYC)."]}}